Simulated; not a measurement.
{"formula": "YP5", "space_group": "P2_1/m", "property": "surface energy and band edges", "of": {"face": "(1 0 -2)", "termination": "half a plane of P, with YP2 at 0.55 Å beneath it as cut"}, "method": {"name": "r²SCAN on a slab, with HSE06 for the band edges that are marked so", "program": "dft", "known_error": "In our tests on ten faces, ionisation energies were on average 0.4 eV off in HSE06 and 0.8 in r²SCAN, and up to 1.1 and 1.7 too low (MgO), and seven faces' affinities 0.3 and 0.4 eV off on average, and up to 0.9 and 1.2; the surface energy is untested."}, "notes": ["The band edges are the crystal's own, and leave out the face's states in the gap.", "The cut leaves half of one plane on each side, and a face that ends in a whole plane can have very different values.", "The cut breaks 16.6 Y–P (2.94 to 3.04 Å) and 4.1 P–P (2.19 to 2.21 Å) bonds per nm², for the two new faces together.", "The slab is bare and stoichiometric. A learned potential (PET-OMat) chose its cut and starting positions, from which r²SCAN relaxed it, with its middle held. A reconstruction may have been missed."], "caution": "Some of these results are doubtful; see the notes after them.", "structure": {"cell": {"a": 4.97, "b": 9.419, "c": 5.367, "beta": 102.24}, "sites": [["Y", "2e", 0.003, 0.25, 0.3475], ["P", "2e", 0.2809, 0.25, 0.8936], ["P", "4f", 0.2881, 0.5287, 0.4035], ["P", "4f", 0.3847, 0.5919, 0.0456]], "relaxed_in": "r²SCAN", "starting_structure": "a calculated one from the Materials Project", "slab": {"atoms": 84, "thickness_A": 17.8, "surface_cell": {"a": 9.42, "b": 10.25, "gamma": 90.0}}}, "values": {"surface_energy_J_per_m2": 0.93, "ionisation_energy_eV": 5.71, "electron_affinity_eV": 5.38, "ionisation_energy_hse06_eV": 6.02, "electron_affinity_hse06_eV": 5.31, "gap_at_face_eV": 0.04, "filled_surface_states_above_valence_top_eV": 0.3, "tensile_surface_stress_averaged_over_directions_N_per_m": 0.3, "outer_atoms_move_out_from_slab_middle_A": {"P": 0.02}}, "ground_state": {"method": "r²SCAN", "program": "dft", "energy_above_hull_meV_per_atom": 0, "magnetic_order": "none"}, "notes_on_the_results": {"notes": ["Relaxing forms new P–P bonds of 2.24 Å in place of severed ones.", "It moves Y atoms by up to 1.5 Å, so the values are of a face that has rearranged, and may no longer end as it was cut.", "The remaining notes are on the crystal's structure and ground state.", "In r²SCAN, a gap as narrow as this crystal's is often half the real one, or less."]}, "run_times": {"this_property": ["The learned potential PET-OMat, first guess at the structure, which DFT may not use (12 atoms): 8 s on 4 vCPUs (Intel Xeon).", "The learned potential PET-OMat, screening and relaxations of candidate slabs, 3 runs (at most 128 atoms): from 97 s (1 face) to 4.6 min (14 faces) on 16 vCPUs, summing to 8.1 min.", "r²SCAN relaxation in a fixed cell, 10 runs (cell with vacuum): from 23 s (36 atoms, 12 k-points, 5 steps) to 67 s (60 atoms, 24 k-points, 8 steps) on 16 vCPUs (AMD EPYC), summing to 6.3 min.", "r²SCAN single point, 13 runs: from 7 s (24 atoms, 63 k-points) to 56 s (60 atoms, 54 k-points, cell with vacuum) on 16 vCPUs (AMD EPYC), summing to 5.0 min.", "r²SCAN single point, 5 runs: from 11 s (12 atoms, 126 k-points) to 25 s (36 atoms, 6 k-points, cell with vacuum) on 4 vCPUs (AMD EPYC), summing to 86 s.", "r²SCAN single point with band energies, 3 runs (cell with vacuum): from 37 s (60 atoms, 15 k-points, bands at 14 k-points) to 59 s (84 atoms, 9 k-points, bands at 12 k-points) on 16 vCPUs (AMD EPYC), summing to 2.3 min.", "r²SCAN single point with band energies, 2 runs (12 atoms, bands at 1 k-point): 9 s (72 k-points) and 10 s (90 k-points) on 4 vCPUs (AMD EPYC).", "HSE06 single point with band energies (12 atoms, 72 k-points, bands at 2 k-points): 24 s on 16 vCPUs (AMD EPYC).", "HSE06 single point, 4 runs (cell with vacuum): from 9.7 min (36 atoms, 6 k-points) to 74 min (60 atoms, 4 k-points) on 16 vCPUs (AMD EPYC), summing to 2.1 h.", "Together these used 39 vCPU-hours.", "These runs were for 5 cuts of its faces together."]}}